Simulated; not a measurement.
{"material": "amorphous SiO₂/largely crystalline HfO₂ with an oxide layer of 75% Al and 25% W", "family": "dipole layers between amorphous silica and largely crystalline hafnia", "design": {"dopant": "W", "codopant": "Al", "share": 75}, "added_cations_1e14_per_cm2": {"Al": 5.44, "W": 1.81}, "method": "Learned potentials made this structure. NEP89 quenched the two films, and PET-MAD relaxed them, and then, with every mass set to 25 u, melted the middle of the stack at 5000 K, held it at 3200 K for 4.5 ps, cooled it to 1400 K in 9 ps and then to 100 K, and relaxed it. r²SCAN at 500 eV (PAW, Γ point, dipole correction) then relaxed it for up to 12 steps, towards 0.12 eV/Å. Atoms tagged 0 stayed where the potentials put them, and those tagged 2 moved as one body. The undoped stacks' and crystalline oxides' values were calculated beforehand in the DFT code, with the same PAW files. A threshold shift is the vacuum step of a blank, which is the same stack with a layer of HfO₂, less this stack's.", "check_against_measurements": "This method missed its check: for six elements, differences between mean shifts were 0.32 V off, where 0.25 was allowed and predicting no change gives 0.44. That supports a large change's direction, and not its size. The other quantities are unchecked. Measured with Al alone, in other stacks: +40 mV for each 10¹⁴/cm² (Suarez-Segovia et al., IEEE Electron Device Letters), and +0.12 V for 0.56 nm of its oxide (Zheng et al., IEEE Transactions on Electron Devices, 2022). No measured shift was compared for W.", "limits": "There is no silicon channel, gate metal or fixed charge, and the layer was put at the interface by hand. The potentials have no explicit long-range electrostatics. PET-MAD's energies favour large dipoles more than r²SCAN's do, so it probably exaggerates differences between layers. The slab's free faces can set its gap. The melt's height is fixed by an assumed volume for each oxide, which the added thickness mostly repeats.", "note": "This is one small glass. Its step scatters from glass to glass by 0.6 to 1.2 V, depending on the layer, so only the mean of many is a prediction. A state's shares are as the DFT code divides it among the atoms, and another division would give other shares.", "zero_of_the_shifts": "The blank only adds HfO₂ to HfO₂, which should shift nothing, yet its vacuum step lies 0.26 ± 0.05 V from that of the stack with no layer, for an unknown cause. So the zero of these shifts is unsure by about that much, and those from the blank were mostly more negative than the measured ones.", "threshold_shift_of_all_cells_V": {"mean": 0.065, "standard_error": 0.077, "cells": 125, "mean_from_the_stack_with_no_layer": 0.329}, "r2SCAN": {"vacuum_step_hafnia_less_silica_eV": -1.13, "slab_gap_eV": 3.483, "highest_filled_state_shares": {"O": 0.94, "Si": 0.0, "Hf": 0.06, "Al": 0.0, "W": 0.0}, "lowest_empty_state_shares": {"O": 0.38, "Si": 0.0, "Hf": 0.06, "Al": 0.0, "W": 0.55}, "threshold_shift_V": 0.04, "largest_force_left_eV_per_angstrom": 0.103, "dopants": {"Al": {"effective_coordination_number": 3.78, "oxygen_bond_angstrom": 1.768, "share_of_its_oxygens_on_Si": 0.53, "share_of_its_oxygens_on_Hf": 0.26}, "W": {"effective_coordination_number": 4.43, "oxygen_bond_angstrom": 1.841, "share_of_its_oxygens_on_Si": 0.0, "share_of_its_oxygens_on_Hf": 0.8}}, "Si_O_Si_bridges": 43, "oxygens_on_one_Si": 10, "O_O_bonds": 0}, "structure_from_the_learned_potentials": {"cell_angstrom": [10.5, 10.5, 29.0], "elements": "O O O Si O O Si Si O O O O O O Si O O Si Si O O O Si O O Si Si Si Si O O O Si Si O O O O O O O O O Si O Si O O O O O O Si Si Si O Si O Si O Si O O Si O Si Si O O O O O O O Hf Hf O O O Hf O O O Hf O Hf Hf O O O O Hf O Hf O O Hf O Hf O Hf O O Hf O Hf O O O O O O Hf O O O O Hf Hf Hf O O O O O Hf O Hf O O O Hf Hf Hf O O Hf O Hf O O O O O Al O O O Al Al O Al O O O O W O O O Al O Al W O O O", "tags": "01010100010011000111100111110000001010000111001100110011100000001111001121211112211112222111111121111222212212222111221122211112121121122122112111111111111111111111111", "positions_angstrom": [[1.491, 1.993, 8.797], [0.702, 6.188, 11.232], [9.067, 2.102, 5.291], [5.229, 0.043, 13.328], [9.126, 8.83, 7.448], [2.866, 5.436, 12.17], [10.117, 4.784, 8.172], [3.852, 3.66, 6.46], [1.049, 8.034, 7.515], [3.956, 0.939, 12.757], [8.272, 7.332, 5.448], [5.706, 0.946, 8.018], [7.644, 2.223, 9.657], [0.41, 10.072, 9.054], [5.2, 6.271, 7.074], [8.322, 10.027, 5.253], [3.523, 3.583, 8.02], [0.788, 0.916, 9.829], [2.194, 5.881, 10.75], [8.827, 3.501, 11.843], [7.12, 7.875, 11.121], [2.605, 4.09, 5.548], [10.39, 8.672, 8.451], [1.741, 0.431, 11.166], [8.901, 6.202, 11.969], [8.988, 2.925, 10.322], [6.324, 9.198, 10.774], [9.189, 4.722, 12.851], [1.323, 4.971, 5.922], [8.034, 4.657, 5.645], [4.728, 7.453, 6.068], [4.507, 6.543, 8.522], [7.152, 0.854, 8.769], [3.943, 8.838, 6.364], [2.725, 7.25, 10.077], [4.949, 4.838, 6.37], [9.714, 4.302, 9.677], [9.481, 3.463, 7.468], [6.614, 1.457, 5.572], [8.233, 0.871, 7.55], [0.058, 4.29, 5.182], [7.176, 10.043, 9.668], [2.155, 4.488, 9.928], [3.931, 7.901, 9.195], [1.112, 4.947, 7.55], [1.286, 8.006, 5.903], [10.019, 1.677, 10.432], [3.507, 2.256, 10.419], [4.82, 10.1, 5.938], [6.773, 6.34, 7.336], [7.98, 4.896, 13.886], [9.89, 7.694, 9.651], [9.26, 3.594, 5.851], [5.319, 1.043, 6.428], [2.671, 3.086, 9.278], [3.597, 3.275, 17.783], [2.857, 1.592, 11.777], [9.29, 6.03, 7.533], [9.034, 8.709, 5.824], [0.013, 8.662, 5.174], [8.076, 6.075, 6.452], [2.578, 8.879, 5.514], [1.52, 6.485, 5.425], [8.101, 0.973, 5.927], [4.867, 8.773, 10.162], [3.308, 8.383, 14.301], [10.022, 7.289, 11.218], [4.705, 9.146, 13.925], [3.565, 8.89, 7.943], [4.25, 2.17, 6.032], [1.917, 2.679, 12.444], [6.133, 10.221, 12.021], [6.74, 5.328, 23.119], [4.382, 0.093, 17.411], [4.028, 5.565, 23.219], [4.168, 9.479, 19.411], [9.002, 3.761, 16.269], [2.894, 1.1, 19.225], [0.196, 10.035, 20.014], [4.144, 1.662, 23.258], [8.052, 0.213, 23.261], [9.698, 9.103, 15.354], [5.179, 3.455, 19.837], [8.36, 2.048, 19.064], [10.383, 5.479, 18.16], [6.809, 7.255, 22.433], [1.246, 3.521, 21.65], [5.106, 7.278, 23.652], [10.326, 3.445, 23.238], [6.725, 1.883, 17.705], [8.371, 10.354, 18.66], [0.104, 4.85, 16.287], [2.402, 6.445, 20.038], [1.333, 7.149, 18.438], [8.123, 1.275, 20.891], [10.38, 7.299, 20.044], [9.402, 9.035, 23.054], [4.54, 5.749, 17.877], [3.752, 4.89, 19.516], [2.627, 9.05, 15.572], [7.078, 0.468, 16.259], [7.868, 8.013, 23.826], [8.155, 6.138, 21.288], [9.018, 5.064, 22.813], [5.535, 1.911, 21.826], [1.601, 2.308, 18.138], [2.558, 2.071, 22.177], [4.738, 5.352, 21.404], [1.967, 6.044, 16.844], [2.174, 4.977, 22.656], [2.823, 10.454, 23.418], [8.327, 8.968, 21.344], [6.23, 3.833, 21.671], [5.599, 0.377, 19.841], [3.109, 9.412, 21.108], [10.18, 2.428, 18.548], [10.101, 6.724, 23.299], [4.017, 8.891, 22.888], [6.386, 7.022, 17.781], [4.815, 1.819, 18.632], [4.475, 3.612, 23.733], [5.336, 10.472, 23.379], [7.863, 3.252, 22.717], [6.8, 6.678, 15.801], [2.519, 8.831, 18.304], [8.844, 5.62, 19.467], [2.068, 3.742, 19.76], [9.229, 1.756, 22.595], [5.43, 4.153, 15.774], [0.05, 0.307, 23.206], [9.415, 6.472, 15.649], [7.295, 4.704, 15.816], [6.672, 0.072, 21.753], [3.531, 4.697, 16.302], [10.304, 8.509, 17.848], [2.721, 7.305, 23.114], [1.531, 0.175, 21.685], [1.302, 0.633, 16.811], [1.138, 6.782, 21.907], [5.642, 8.726, 21.485], [0.237, 1.818, 21.175], [10.344, 5.009, 21.18], [0.68, 8.751, 22.022], [7.405, 5.286, 17.912], [7.14, 6.771, 12.454], [8.888, 0.917, 15.943], [10.243, 8.618, 12.058], [7.245, 8.933, 16.54], [0.002, 0.269, 15.52], [1.861, 4.204, 13.178], [8.029, 7.502, 18.928], [2.706, 10.006, 16.962], [7.781, 7.934, 13.699], [3.742, 6.846, 14.618], [2.316, 8.536, 13.036], [6.102, 0.715, 14.539], [9.413, 9.017, 19.336], [7.876, 3.787, 20.038], [1.565, 3.493, 16.409], [0.63, 0.307, 13.923], [0.995, 9.62, 12.756], [3.195, 4.378, 14.311], [4.177, 5.672, 13.406], [8.38, 7.919, 15.351], [5.227, 7.966, 19.003], [5.686, 5.918, 12.685], [0.169, 4.645, 13.608]]}, "structure_after_r2SCAN": {"cell_angstrom": [10.5, 10.5, 29.0], "elements": "O O O Si O O Si Si O O O O O O Si O O Si Si O O O Si O O Si Si Si Si O O O Si Si O O O O O O O O O Si O Si O O O O O O Si Si Si O Si O Si O Si O O Si O Si Si O O O O O O O Hf Hf O O O Hf O O O Hf O Hf Hf O O O O Hf O Hf O O Hf O Hf O Hf O O Hf O Hf O O O O O O Hf O O O O Hf Hf Hf O O O O O Hf O Hf O O O Hf Hf Hf O O Hf O Hf O O O O O Al O O O Al Al O Al O O O O W O O O Al O Al W O O O", "tags": "01010100010011000111100111110000001010000111001100110011100000001111001121211112211112222111111121111222212212222111221122211112121121122122112111111111111111111111111", "positions_angstrom": [[1.491, 1.993, 8.797], [0.66, 6.201, 11.18], [9.067, 2.102, 5.291], [5.167, 0.116, 13.312], [9.126, 8.83, 7.448], [2.8, 5.481, 12.12], [10.117, 4.784, 8.172], [3.852, 3.66, 6.46], [1.049, 8.034, 7.515], [3.885, 1.008, 12.755], [8.272, 7.332, 5.448], [5.706, 0.946, 8.018], [7.616, 2.236, 9.642], [0.394, 10.081, 9.053], [5.2, 6.271, 7.074], [8.322, 10.027, 5.253], [3.523, 3.583, 8.02], [0.754, 0.937, 9.812], [2.152, 5.904, 10.698], [8.727, 3.545, 11.815], [7.039, 7.849, 11.078], [2.605, 4.09, 5.548], [10.39, 8.672, 8.451], [1.709, 0.473, 11.143], [8.863, 6.267, 11.865], [8.95, 2.945, 10.308], [6.278, 9.199, 10.772], [9.074, 4.819, 12.761], [1.323, 4.971, 5.922], [8.034, 4.657, 5.645], [4.728, 7.453, 6.068], [4.507, 6.543, 8.522], [7.152, 0.854, 8.769], [3.943, 8.838, 6.364], [2.673, 7.266, 10.016], [4.949, 4.838, 6.37], [9.705, 4.306, 9.674], [9.481, 3.463, 7.468], [6.614, 1.457, 5.572], [8.233, 0.871, 7.55], [0.058, 4.29, 5.182], [7.154, 10.051, 9.681], [2.118, 4.503, 9.892], [3.918, 7.902, 9.187], [1.112, 4.947, 7.55], [1.286, 8.006, 5.903], [9.987, 1.702, 10.416], [3.491, 2.289, 10.416], [4.82, 10.1, 5.938], [6.773, 6.34, 7.336], [7.804, 5.152, 13.7], [9.864, 7.7, 9.62], [9.26, 3.594, 5.851], [5.319, 1.043, 6.428], [2.655, 3.1, 9.269], [3.336, 3.537, 17.66], [2.801, 1.656, 11.765], [9.29, 6.03, 7.533], [9.034, 8.709, 5.824], [0.013, 8.662, 5.174], [8.076, 6.075, 6.452], [2.578, 8.879, 5.514], [1.52, 6.485, 5.425], [8.101, 0.973, 5.927], [4.816, 8.794, 10.162], [3.217, 8.487, 14.242], [10.001, 7.327, 11.184], [4.636, 9.254, 13.991], [3.565, 8.89, 7.943], [4.25, 2.17, 6.032], [1.835, 2.761, 12.363], [6.05, 10.229, 12.009], [6.392, 5.584, 22.953], [4.083, 0.355, 17.277], [3.68, 5.821, 23.053], [3.854, 9.756, 19.276], [8.722, 3.966, 16.103], [2.641, 1.353, 19.107], [-0.158, 10.294, 19.842], [3.796, 1.918, 23.092], [7.704, 0.469, 23.095], [9.56, 9.323, 15.152], [4.908, 3.718, 19.676], [8.134, 2.314, 18.934], [10.089, 5.733, 18.035], [6.461, 7.511, 22.267], [0.898, 3.777, 21.484], [4.758, 7.534, 23.486], [9.978, 3.701, 23.072], [6.512, 2.149, 17.564], [8.058, 10.619, 18.417], [-0.162, 5.024, 16.194], [2.081, 6.692, 19.875], [1.03, 7.401, 18.286], [7.79, 1.518, 20.726], [10.05, 7.571, 19.883], [9.054, 9.291, 22.888], [4.284, 6.009, 17.756], [3.44, 5.124, 19.368], [2.443, 9.148, 15.464], [7.032, 0.698, 16.186], [7.52, 8.269, 23.66], [7.807, 6.394, 21.122], [8.67, 5.321, 22.647], [5.187, 2.168, 21.66], [1.367, 2.516, 17.982], [2.21, 2.327, 22.011], [4.39, 5.608, 21.238], [1.688, 6.275, 16.73], [1.826, 5.233, 22.49], [2.474, 10.71, 23.252], [7.979, 9.224, 21.178], [5.882, 4.089, 21.505], [5.298, 0.641, 19.687], [2.758, 9.663, 20.95], [9.945, 2.675, 18.353], [9.753, 6.981, 23.133], [3.669, 9.148, 22.722], [6.105, 7.293, 17.582], [4.584, 2.072, 18.444], [4.127, 3.868, 23.567], [4.988, 10.728, 23.213], [7.515, 3.508, 22.551], [6.626, 6.931, 15.622], [2.206, 9.088, 18.165], [8.54, 5.885, 19.318], [1.758, 3.982, 19.605], [8.881, 2.013, 22.43], [5.19, 4.438, 15.622], [-0.298, 0.563, 23.04], [9.26, 6.678, 15.504], [7.044, 4.954, 15.687], [6.324, 0.328, 21.587], [3.264, 4.974, 16.191], [9.968, 8.746, 17.677], [2.373, 7.561, 22.948], [1.183, 0.431, 21.519], [1.111, 0.85, 16.624], [0.79, 7.038, 21.741], [5.294, 8.982, 21.319], [-0.126, 2.083, 20.998], [10.009, 5.278, 21.015], [0.332, 9.007, 21.856], [7.114, 5.542, 17.745], [7.073, 6.756, 12.446], [8.8, 1.17, 15.752], [10.245, 8.66, 12.004], [7.109, 9.164, 16.359], [-0.129, 0.477, 15.312], [1.717, 4.282, 13.102], [7.708, 7.768, 18.779], [2.472, 10.203, 16.788], [7.686, 8.086, 13.542], [3.594, 6.93, 14.589], [2.321, 8.652, 12.914], [6.04, 0.867, 14.461], [9.07, 9.264, 19.158], [7.636, 4.04, 19.861], [1.322, 3.712, 16.275], [0.584, 0.438, 13.754], [0.986, 9.722, 12.633], [3.01, 4.468, 14.251], [4.06, 5.732, 13.388], [8.25, 8.138, 15.2], [4.954, 8.307, 18.739], [5.537, 6.034, 12.643], [0.023, 4.726, 13.551]]}, "run_times": ["melt and quench of 2 cells with the learned potential PET-MAD, 64 runs (167 atoms): 2,477 to 5,431 s each on 4 vCPUs (AMD EPYC, Intel Xeon).", "r²SCAN relaxation, 128 runs (167 atoms): 90 to 1,024 s each on 16 vCPUs (AMD EPYC, Intel Xeon).", "HSE06 single point, 4 runs (167 atoms): 403 to 511 s each on 16 vCPUs (AMD EPYC)."]}